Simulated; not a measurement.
{"formula": "KGa", "space_group": "Pnma", "property": "Bader charges", "method": {"name": "r²SCAN, with Bader's analysis of the density", "program": "our DFT code", "known_error": "In our tests on over 100 crystals, our DFT code's and VASP's mean charges of an element differed by 0.01 e in the median, and by about 0.3 e at most, in perchlorates, where our DFT code's match a calculation with all the electrons."}, "notes": ["A Bader charge is not an oxidation state: in a salt it's usually smaller, and in an alloy it also counts how the atoms share the space.", "Our own script averages the atoms' charges, and gives any maximum of the density on a bond between two like atoms of a non-metal or metalloid to those atoms.", "Electrons between the atoms, as in an electride, count as an atom's unless the density has a maximum there."], "structure": {"cell": {"a": 10.044, "b": 4.47, "c": 6.397}, "sites": [["K", "4c", 0.1744, 0.25, 0.0655], ["Ga", "4c", 0.0184, 0.25, 0.5624]], "relaxed_in": "r²SCAN", "starting_structure": "a calculated one from the Materials Project"}, "values": {"mean_charges_e": {"K": 0.72, "Ga": -0.72}, "mean_basin_volumes_Å3": {"K": 27.4, "Ga": 44.4}}, "ground_state": {"method": "r²SCAN", "program": "our DFT code", "energy_above_hull_meV_per_atom": 74, "magnetic_order": "none"}, "notes_on_the_results": {"notes": ["The remaining notes are on the crystal's structure and ground state.", "Another structure of this formula, one built by analogy with a form of KTl, in space group Cmce, lies 42 meV per atom below the crystal."]}, "run_times": {"this_property": ["Our DFT code, r²SCAN single point with Bader charges (8 atoms, 324 k-points): 22 s on 4 vCPUs (AMD EPYC)."]}}